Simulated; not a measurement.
{"material": "Hf0.5Zr0.5O2 with Ti on 6.25% of the cation sites, as a (111) film at 0% biaxial strain", "series": ["Hf0.5Zr0.5O2 with 2 X on cation sites, in a cell of 32 formula units, as a (111) film at 0% strain: the element X changes", "Fluorite oxides with 2 Ti on cation sites, in a cell of 32 formula units, as a (111) film at 0% strain: the host changes", "Hf0.5Zr0.5O2 with n Ti on cation sites, in a cell of 32 formula units, as a (111) film at 0% strain: the number n changes", "Hf0.5Zr0.5O2 with 2 Ti on cation sites, in a cell of 32 formula units, as a (111) film: the strain changes"], "method": "Plane-wave PAW DFT in our DFT code, with static nuclei, in a neutral periodic cell of 32 formula units, Hf15Zr15Ti2O64. Structures were searched with the learned potential PET-MAD, which also proposed the steps, and relaxed on r²SCAN+rVV10's forces at the k-point (¼, ¼, ¼). Values in r²SCAN, PBEsol and LDA are each relaxed again in that functional, on its own lattice, and HSE06's are single points on the r²SCAN+rVV10 structures. Energies, gaps and charges are taken on four k-points that include Γ, after a search for lower electronic states, which also tries spin in the main method, and in the others if the gap is narrow. A gap is between the last filled and the first empty level there, a defect's included. The smooth cutoff is centred at 570 eV, or 510 eV in HSE06. The film is a bulk cell with no surfaces, whose plane is held at this strain from the same composition's stress-free polar phase (positive is tensile). It can stretch and shear out of that plane. The polar phase's long axis is a, its polar and spacer layers alternate along b, and its polar axis is c. Space groups are those of the pure oxides. The starting state was tested for a plateau by relaxing its atoms further, towards 0.001 eV/Å, and then its cell if they moved, and any fall of over 0.5 meV per formula unit was kept. The reversed states and any minimum on a route weren't tested so. The cations are in one fixed quasi-random arrangement. Coordinations are Hoppe's effective ones, with their weighted bond lengths. The dopants' and vacancies' sites aren't searched again in the reversed state, so it can differ in energy. Uniform reversal is a climbing elastic band on which the rows of anions along c are held in step, as is the ions' net shift along a and b. The atoms are otherwise free. A barrier is its top over the starting state. That top wasn't tested for a second unstable direction, so a lower way may lie beside it. The polarisation is half the charge that a reversal moves along c, by Berry phases. Those phases, and the images' and the reversed state's energies, are at (¼, ¼, ¼). The steepest slope is the field along c at which the band's own path would run downhill throughout. Nothing is relaxed in a field, so it only estimates the intrinsic coercive field. Real films switch by nuclei and moving walls, at lower fields. The free path holds no atoms, and its barrier depends on the cell's size. It was searched with PET-MAD, on which its way between the saddles rests. The other methods have only the saddle that is highest in the main one.", "known_errors": ["The checks against measurements give mean differences, for r²SCAN+rVV10 unless another method is named. Our marks were set beforehand. A value's is in brackets, and changes between compositions or stresses have to be within 50% of their size, with 80% going the right way.", "The polarisation by the tetragonal route, against spontaneous ones inferred from Y-doped HfO2 films: 12% off on 3 values (mark 20%). This met our marks.", "That polarisation, against √3 times the remanent one of (111) HfO2 films with Ce, Y or Zr: 2.1 times as large on 5 values (mark 20%); the changes are 46% off; 2 of 2 go the right way. This missed our marks. A remanent value counts only the part of a film that is polar and switches.", "The steepest slope of a uniform reversal's energy against its polarisation, on the route where it's least, against the coercive fields along c of (111) HfO2 films with Ce, Y or Zr: 7.7 times as large on 5 values (mark 50%). This missed our marks. Films switch by nuclei and moving walls.", "Barriers have no measured values. Other dopants weren't checked, nor the effects of vacancies or strain.", "VASP's r²SCAN+rVV10 differs by 4% on 22 barriers (of 74 meV per formula unit on average).", "In undoped crystals, on 24 barriers (of 106 meV per formula unit on average), the differences from the RPA are 5% for r²SCAN+rVV10, 7% for r²SCAN, 5% for PBEsol, 9% for LDA and 12% for HSE06.", "The free path is searched twice, the second time harder, and the lower sound one is kept. ", "Our DFT code warns that the Berry phases' mesh is coarse, but 2×2×4 k-points changed 15 polarisations by 0.3% at most.", "Another quasi-random arrangement of the dopants changed 48 uniform barriers by 11% on average, and 37 meV per formula unit at most."], "starting_state": {"r²SCAN+rVV10": {"a_b_c_A": [5.244, 5.018, 5.047], "volume_per_cation_site_A3": 33.2, "by_element": {"Ti": {"coordination": 5.9, "bond_A": 2.015, "bader_charge_e": 2.36}, "Hf": {"coordination": 6.8, "bond_A": 2.13, "bader_charge_e": 2.73}, "Zr": {"coordination": 6.7, "bond_A": 2.142, "bader_charge_e": 2.69}, "O": {"coordination": 3.4, "bond_A": 2.125, "bader_charge_e": -1.34}}, "mean_anion_shifts_from_fluorite_A": {"tetragonal_along_a": 0.36, "polar_along_c": 0.283, "antipolar_along_c": 0.282}, "mean_stress_in_the_plane_GPa": -0.2}, "gap_eV": {"r²SCAN+rVV10": 3.4, "HSE06": 4.68}}, "uniform_reversal": {"by the tetragonal structure": {"motion": "The threefold oxygens go back through their fluorite sites, and the same layers end polar.", "barrier_meV_per_formula_unit": {"r²SCAN+rVV10": 57.3, "r²SCAN": 55.8, "PBEsol": 55.8, "LDA": 54.4, "HSE06": 49.8}, "polarisation_uC_per_cm2": {"r²SCAN+rVV10": 53.5, "r²SCAN": 50.6, "PBEsol": 54.4, "LDA": 57.3}, "steepest_slope_as_a_field_there_and_back_MV_per_cm": {"r²SCAN+rVV10": [12.3, 13.8], "r²SCAN": [11.1, 13.3], "PBEsol": [12.6, 13.8], "LDA": [14.0, 13.9]}, "reversed_state's_energy_meV_per_formula_unit": {"r²SCAN+rVV10": 2.4, "r²SCAN": 2.6, "PBEsol": 2.1, "LDA": 2.2}, "r²SCAN+rVV10": {"tetragonal_minimum": "yes", "polarisation_normal_to_the_film_uC_per_cm2": 31.2, "anions'_mean_travel_against_the_cations_A": 0.565, "effective_charge_of_an_anion_over_that_travel_e": -1.96, "images": {"charge_switched_uC_per_cm2": [0.0, 7.8, 15.4, 23.3, 32.3, 41.4, 52.0, 64.1, 75.5, 83.7, 91.8, 99.4, 107.0], "energy_meV_per_formula_unit": [0.0, 8.3, 26.7, 44.2, 51.5, 47.5, 43.0, 49.9, 57.4, 51.6, 33.3, 12.3, 2.4], "largest_force_left_eV_per_A": 0.03}}, "top": {"r²SCAN+rVV10": {"a_b_c_A": [5.239, 5.057, 5.059], "angles_deg": [89.5, 89.9, 89.6], "volume_per_cation_site_A3": 33.51, "by_element": {"Ti": {"coordination": 4.5, "bond_A": 1.914, "bader_charge_e": 2.34}, "Hf": {"coordination": 6.2, "bond_A": 2.117, "bader_charge_e": 2.73}, "Zr": {"coordination": 6.3, "bond_A": 2.131, "bader_charge_e": 2.69}, "O": {"coordination": 3.1, "bond_A": 2.108, "bader_charge_e": -1.35}}, "mean_anion_shifts_from_fluorite_A": {"tetragonal_along_a": 0.326, "polar_along_c": -0.11, "antipolar_along_c": -0.088}, "mean_stress_in_the_plane_GPa": 0.0}, "gap_eV": {"r²SCAN+rVV10": 3.6, "HSE06": 4.88}}}, "with the layers changing roles": {"motion": "The spacer layers turn polar as the polar ones turn into spacers. Halfway is the Pbcn structure, or the tetragonal one where the antipolar shift vanishes.", "barrier_meV_per_formula_unit": {"r²SCAN+rVV10": 72.9, "r²SCAN": 49.8, "PBEsol": 69.1, "HSE06": 38.3}, "HSE06_along_the_band": {"about": "The r²SCAN+rVV10 top is image 6, where the start is 0. HSE06 was run on each inner image whose r²SCAN+rVV10 energy over the start is positive and exceeds 80% of HSE06's at that top, and its highest counts as its top. Its own path wasn't relaxed.", "energy_by_image_meV_per_formula_unit": {"2": 19.2, "3": 32.4, "4": 37.8, "5": 37.6, "6": 37.5, "7": 37.7, "8": 38.3, "9": 33.0, "10": 19.2}}, "another_way": "In r²SCAN+rVV10 this band keeps an antipolar shift halfway, as the Pbcn structure does. A second band to the same state, begun by the tetragonal structure, has a barrier of 58.3 meV per formula unit. So this route's other values aren't for the lowest way to that state.", "polarisation_uC_per_cm2": {"r²SCAN+rVV10": 53.4, "r²SCAN": 50.3, "PBEsol": 54.3, "LDA": 57.3}, "steepest_slope_as_a_field_there_and_back_MV_per_cm": {"r²SCAN+rVV10": [11.5, 11.4], "r²SCAN": [8.7, 8.7], "PBEsol": [11.2, 10.5]}, "reversed_state's_energy_meV_per_formula_unit": {"r²SCAN+rVV10": 0.0, "r²SCAN": 0.0, "PBEsol": -0.1, "LDA": -0.1}, "no_field": "In LDA the band takes another way, or is too irregular for one.", "antipolar_shift_near_halfway_A": {"r²SCAN+rVV10": 0.26, "r²SCAN": 0.28, "PBEsol": 0.26, "LDA": 0.02}, "r²SCAN+rVV10": {"polarisation_normal_to_the_film_uC_per_cm2": 31.1, "anions'_mean_travel_against_the_cations_A": 0.565, "effective_charge_of_an_anion_over_that_travel_e": -1.96, "images": {"charge_switched_uC_per_cm2": [0.0, 8.9, 19.2, 29.6, 38.2, 45.2, 52.2, 59.9, 67.5, 76.6, 87.3, 97.7, 106.8], "energy_meV_per_formula_unit": [0.0, 11.4, 35.2, 56.8, 68.9, 72.6, 73.3, 72.9, 69.4, 57.4, 35.2, 11.4, 0.0], "largest_force_left_eV_per_A": 0.03}}, "top": {"r²SCAN+rVV10": {"a_b_c_A": [5.45, 4.986, 5.129], "angles_deg": [89.4, 86.9, 88.0], "volume_per_cation_site_A3": 34.78, "by_element": {"Ti": {"coordination": 5.2, "bond_A": 1.952, "bader_charge_e": 2.37}, "Hf": {"coordination": 5.8, "bond_A": 2.088, "bader_charge_e": 2.73}, "Zr": {"coordination": 5.9, "bond_A": 2.106, "bader_charge_e": 2.69}, "O": {"coordination": 2.9, "bond_A": 2.087, "bader_charge_e": -1.34}}, "mean_anion_shifts_from_fluorite_A": {"tetragonal_along_a": 0.442, "polar_along_c": 0.007, "antipolar_along_c": 0.256}, "mean_stress_in_the_plane_GPa": -0.8}, "gap_eV": {"r²SCAN+rVV10": 3.88, "HSE06": 5.17}}}, "across the cation planes": {"motion": "The threefold oxygens go on through a plane of cations, by the Pbcm structure. That moves charge the opposite way to the other two routes.", "barrier_meV_per_formula_unit": {"r²SCAN+rVV10": 138.1, "r²SCAN": 151.3, "PBEsol": 140.3, "LDA": 137.9, "HSE06": 167.1}, "polarisation_uC_per_cm2": {"r²SCAN+rVV10": 68.4, "r²SCAN": 70.6, "PBEsol": 67.9, "LDA": 67.0}, "steepest_slope_as_a_field_there_and_back_MV_per_cm": {"r²SCAN+rVV10": [14.4, 15.1], "r²SCAN": [15.1, 15.7], "PBEsol": [15.1, 15.6], "LDA": [15.7, 16.6]}, "reversed_state's_energy_meV_per_formula_unit": {"r²SCAN+rVV10": 0.4, "r²SCAN": 0.6, "PBEsol": 0.2, "LDA": 0.1}, "r²SCAN+rVV10": {"polarisation_normal_to_the_film_uC_per_cm2": 39.9, "anions'_mean_travel_against_the_cations_A": 0.698, "effective_charge_of_an_anion_over_that_travel_e": -2.03, "images": {"charge_switched_uC_per_cm2": [0.0, 8.6, 19.7, 33.7, 50.5, 69.0, 86.9, 103.1, 117.0, 128.2, 136.9], "energy_meV_per_formula_unit": [0.0, 9.0, 37.7, 79.1, 119.9, 137.8, 120.9, 81.1, 38.4, 9.2, 0.4], "largest_force_left_eV_per_A": 0.04}}, "top": {"r²SCAN+rVV10": {"a_b_c_A": [5.269, 4.969, 4.988], "angles_deg": [91.3, 90.4, 90.2], "volume_per_cation_site_A3": 32.64, "by_element": {"Ti": {"coordination": 5.5, "bond_A": 1.979, "bader_charge_e": 2.34}, "Hf": {"coordination": 6.2, "bond_A": 2.115, "bader_charge_e": 2.72}, "Zr": {"coordination": 6.2, "bond_A": 2.13, "bader_charge_e": 2.68}, "O": {"coordination": 3.0, "bond_A": 2.097, "bader_charge_e": -1.34}}, "mean_anion_shifts_from_fluorite_A": {"tetragonal_along_a": 0.363, "polar_along_c": 0.627, "antipolar_along_c": 0.627}, "mean_stress_in_the_plane_GPa": 1.8}, "gap_eV": {"r²SCAN+rVV10": 3.53, "HSE06": 4.72}}}}, "easiest_uniform_route": {"r²SCAN+rVV10": "by the tetragonal structure or with the layers changing roles (within 2 meV)", "r²SCAN": "with the layers changing roles", "note": "r²SCAN+rVV10 counts the second band with the layers changing roles. The other methods have only the first bands."}, "lowest_free_path_found": {"search": "PET-MAD relaxed 14 paths, towards 3 reversed states. The one that was kept, by its r²SCAN+rVV10 top, began as the route with the layers changing roles, taken as a moving front. It has 2 high summits in PET-MAD, of which r²SCAN+rVV10 refined 2. No path began from the second, lower band with the layers changing roles, which might have led to a lower one.", "barrier_meV_per_formula_unit": {"r²SCAN+rVV10": 47.1, "r²SCAN": 43.4, "PBEsol": 46.4, "LDA": 47.7, "HSE06": 40.7}, "r²SCAN+rVV10": {"barrier_eV_per_cell": 1.51, "barrier_over_the_lowest_uniform_one": 0.82, "rows_of_oxygen_at_the_top": {"under a fifth of the way": 3, "on their way": 7, "over four fifths of the way": 6}}, "top": {"r²SCAN+rVV10": {"a_b_c_A": [5.243, 5.037, 5.06], "angles_deg": [89.7, 89.9, 89.8], "volume_per_cation_site_A3": 33.4, "by_element": {"Ti": {"coordination": 4.5, "bond_A": 1.907, "bader_charge_e": 2.34}, "Hf": {"coordination": 6.2, "bond_A": 2.111, "bader_charge_e": 2.73}, "Zr": {"coordination": 6.5, "bond_A": 2.142, "bader_charge_e": 2.7}, "O": {"coordination": 3.1, "bond_A": 2.11, "bader_charge_e": -1.35}}, "mean_anion_shifts_from_fluorite_A": {"tetragonal_along_a": 0.321, "polar_along_c": -0.079, "antipolar_along_c": 0.09}, "mean_stress_in_the_plane_GPa": -0.8}, "gap_eV": {"r²SCAN+rVV10": 3.79, "HSE06": 5.09}}}, "changes": {"from": "Hf0.5Zr0.5O2 with Ti on 6.25% of the cation sites, stress-free", "the barrier to uniform reversal by the tetragonal structure, in meV per formula unit": {"r²SCAN+rVV10": 0.6, "r²SCAN": -0.8, "PBEsol": 1.0, "LDA": 0.1, "HSE06": -0.8, "methods_agree_on_the_sign": "too close to tell"}, "the barrier to uniform reversal with the layers changing roles, in meV per formula unit": {"r²SCAN+rVV10": -1.9, "r²SCAN": 2.5, "PBEsol": -6.7, "HSE06": 6.0, "methods_agree_on_the_sign": "no among these, but there is no value in LDA"}, "the barrier to uniform reversal across the cation planes, in meV per formula unit": {"r²SCAN+rVV10": 2.9, "r²SCAN": 2.8, "PBEsol": 2.5, "LDA": 4.1, "HSE06": 1.3, "methods_agree_on_the_sign": "too close to tell"}, "the barrier on the lowest free path found, in meV per formula unit": {"r²SCAN+rVV10": -4.4, "r²SCAN": -5.2, "PBEsol": -3.7, "LDA": -2.9, "methods_agree_on_the_sign": "yes", "note": "The two paths lead to different reversed states, by different routes, which the methods can rank differently."}, "the polarisation that reverses by the tetragonal structure, in μC/cm²": {"r²SCAN+rVV10": -0.2, "r²SCAN": -0.1, "PBEsol": 0.0, "LDA": 0.1, "methods_agree_on_the_sign": "too close to tell"}, "the polarisation that reverses across the cation planes, in μC/cm²": {"r²SCAN+rVV10": 0.0, "r²SCAN": 0.1, "PBEsol": 0.0, "LDA": 0.0, "methods_agree_on_the_sign": "too close to tell"}}, "r²SCAN+rVV10_structure_at_the_top_by_the_tetragonal_structure": {"cell_A": [[10.477, 0.077, 0.02], [-0.009, 10.114, 0.02], [-0.009, 0.077, 10.118]], "fractional_positions": {"Ti": "0.0012 0.9977 0.0265; 0.2673 0.5036 0.2794", "Hf": "0.9994 0.0060 0.5204; 0.0066 0.2424 0.7757; 0.9899 0.5040 0.5226; 0.0007 0.7497 0.2743; 0.2412 0.2578 0.5261; 0.2365 0.7487 0.5264; 0.5099 0.2490 0.2812; 0.5034 0.2525 0.7741; 0.4971 0.5067 0.0240; 0.4929 0.5062 0.5262; 0.5042 0.7487 0.2779; 0.7582 0.0080 0.7772; 0.7352 0.2443 0.0206; 0.7455 0.2437 0.5254; 0.7421 0.7499 0.0256", "Zr": "0.9971 0.2431 0.2606; 0.9897 0.4962 0.0237; 0.0091 0.7505 0.7821; 0.2591 0.0113 0.2795; 0.2541 0.0006 0.7773; 0.2487 0.2527 0.0311; 0.2541 0.5019 0.7806; 0.2474 0.7424 0.0336; 0.4906 0.0051 0.0270; 0.4902 0.0056 0.5300; 0.5037 0.7506 0.7705; 0.7544 0.9954 0.2741; 0.7569 0.5001 0.2746; 0.7585 0.5082 0.7729; 0.7512 0.7539 0.5292", "O": "0.1474 0.1170 0.1469; 0.1026 0.1369 0.3993; 0.1480 0.1234 0.6486; 0.0926 0.1028 0.8997; 0.0890 0.3580 0.1244; 0.1702 0.3931 0.3829; 0.0871 0.3645 0.6281; 0.1592 0.3522 0.8762; 0.1581 0.6215 0.1769; 0.0876 0.6463 0.4232; 0.1475 0.6248 0.6628; 0.1055 0.6154 0.9143; 0.0835 0.8624 0.1205; 0.1541 0.8795 0.3831; 0.0911 0.8689 0.6331; 0.1684 0.8501 0.8756; 0.3983 0.1398 0.1530; 0.3532 0.1383 0.4045; 0.3956 0.1347 0.6541; 0.3468 0.1272 0.9048; 0.3343 0.4007 0.1397; 0.4144 0.3890 0.3839; 0.3412 0.3884 0.6379; 0.4067 0.3797 0.8934; 0.4050 0.6401 0.1423; 0.3439 0.6326 0.3926; 0.3944 0.6363 0.6425; 0.3545 0.6285 0.8983; 0.3358 0.8935 0.1326; 0.4091 0.8878 0.3831; 0.3401 0.8877 0.6321; 0.4136 0.8866 0.8826; 0.6475 0.1132 0.1449; 0.6025 0.1112 0.3967; 0.6473 0.1174 0.6477; 0.5985 0.1214 0.8962; 0.5848 0.3588 0.1283; 0.6669 0.3520 0.3744; 0.5868 0.3601 0.6257; 0.6580 0.3678 0.8794; 0.6520 0.6103 0.1367; 0.5959 0.6063 0.3856; 0.6460 0.6175 0.6387; 0.6027 0.6199 0.8903; 0.5883 0.8604 0.1304; 0.6591 0.8538 0.3779; 0.5930 0.8647 0.6293; 0.6648 0.8672 0.8811; 0.9007 0.1120 0.1343; 0.8515 0.1319 0.3884; 0.8991 0.1363 0.6384; 0.8466 0.1504 0.8832; 0.8398 0.3704 0.1296; 0.9189 0.3898 0.3727; 0.8328 0.3936 0.6193; 0.9137 0.3971 0.8677; 0.9030 0.6175 0.1573; 0.8457 0.6284 0.4020; 0.8989 0.6334 0.6538; 0.8543 0.6395 0.9019; 0.8421 0.8654 0.1475; 0.9057 0.8835 0.3929; 0.8455 0.8884 0.6424; 0.9166 0.9002 0.8949"}}, "notes_on_the_results": {"doubts": ["In LDA the band with the layers changing roles settled on another way than in r²SCAN+rVV10, so its top (57.2 meV per formula unit) isn't counted as this route's barrier."]}, "run_times": ["tighter r²SCAN+rVV10 relaxations of the phases in our DFT code, 6 runs (96 atoms): 58 to 198 s each on 8 vCPUs (AMD EPYC, Intel Xeon).", "one route's r²SCAN+rVV10 relaxations and elastic bands in our DFT code, with starts and steps from PET-MAD, 4 runs (96 atoms): 816 to 1,484 s each on 8 vCPUs (AMD EPYC, Intel Xeon).", "a search for paths with PET-MAD, and its r²SCAN+rVV10 saddles in our DFT code, 2 runs (96 atoms): 1,599 to 2,431 s each on 16 vCPUs (AMD EPYC, Intel Xeon).", "r²SCAN+rVV10 single points in our DFT code, with a search for lower electronic states and Bader charges (96 atoms): 4,031 s on 8 vCPUs (Intel Xeon).", "the phases, bands and saddle relaxed again in r²SCAN, in our DFT code, with steps from PET-MAD (96 atoms): 3,981 s on 8 vCPUs (Intel Xeon).", "tighter r²SCAN relaxations of the phases in our DFT code (96 atoms): 964 s on 8 vCPUs (Intel Xeon).", "r²SCAN single points in our DFT code, with a search for lower electronic states (96 atoms): 3,084 s on 8 vCPUs (Intel Xeon).", "the phases, bands and saddle relaxed again in PBEsol, in our DFT code, with steps from PET-MAD (96 atoms): 1,483 s on 8 vCPUs (Intel Xeon).", "tighter PBEsol relaxations of the phases in our DFT code (96 atoms): 346 s on 8 vCPUs (Intel Xeon).", "PBEsol single points in our DFT code, with a search for lower electronic states (96 atoms): 336 s on 8 vCPUs (Intel Xeon).", "the phases, bands and saddle relaxed again in LDA, in our DFT code, with steps from PET-MAD (96 atoms): 3,110 s on 8 vCPUs (Intel Xeon).", "tighter LDA relaxations of the phases in our DFT code (96 atoms): 246 s on 8 vCPUs (Intel Xeon).", "LDA single points in our DFT code, with a search for lower electronic states (96 atoms): 224 s on 8 vCPUs (Intel Xeon).", "HSE06 single points in our DFT code, with a search for lower electronic states (96 atoms): 3,025 s on 16 vCPUs (AMD EPYC).", "r²SCAN+rVV10 single points in our DFT code, with a search for lower electronic states and Berry phases (96 atoms): 2,984 s on 8 vCPUs (Intel Xeon).", "r²SCAN single points in our DFT code, with a search for lower electronic states and Berry phases (96 atoms): 4,391 s on 8 vCPUs (Intel Xeon).", "PBEsol single points in our DFT code, with a search for lower electronic states and Berry phases (96 atoms): 628 s on 8 vCPUs (Intel Xeon).", "LDA single points in our DFT code, with a search for lower electronic states and Berry phases (96 atoms): 668 s on 8 vCPUs (Intel Xeon).", "r²SCAN+rVV10 single points in our DFT code, with a search for lower electronic states (96 atoms): 331 s on 8 vCPUs (Intel Xeon).", "HSE06 single points in our DFT code, with a search for lower electronic states (96 atoms): 75 s on one H100."]}